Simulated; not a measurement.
{"formula": "Ca3Ga3TaSi2O14", "space_group": "P321", "property": "vacancy", "of": {"defect": "Si vacancy", "charge": 0}, "method": {"name": "r²SCAN supercell, relaxed in a fixed cell", "program": "dft", "known_error": "In 25 pure metals the vacancy's energy was 0.3 eV from the measured one on average and up to 1.1 eV off, and five vacancies other than O's in compounds with a gap were 0.2 to 1.1 eV too low; no alloy or metallic compound was checked, and of magnetic compounds only two oxides, whose O vacancies were 0.3 and 0.9 eV too high."}, "notes": ["It is in a supercell of 138 atoms that repeats every 10.0 Å.", "In the compound the chemical potential of Si is at most its element's, and wherever it is lower, the vacancy costs less by as much.", "Only the neutral defect was calculated, though in a crystal with a gap a charged one may cost less.", "The values leave out spin–orbit coupling.", "The remaining notes are on the crystal's structure and ground state.", "In a wide-gap oxide of Ti, V, Nb, Ta, Mo or W, the gap in r²SCAN is typically 0 to 15% below the measured edge of absorption, by our tests."], "caution": "Some of these results are doubtful; see the notes after them.", "values": {"formation_energy_with_its_atom_put_in_its_element_eV": 12.17, "element_as": "Si (space group Fd-3m)", "change_of_net_moment_muB": 0.0}, "structure": {"cell": {"a": 8.105, "c": 4.978}, "sites": [["Ca", "3e", 0.4235, 0, 0], ["Ga", "3f", 0.7448, 0, 0.5], ["Ta", "1a", 0, 0, 0], ["Si", "2d", "1/3", "2/3", 0.5511], ["O", "2d", "1/3", "2/3", 0.2304], ["O", "6g", 0.0846, 0.2252, 0.2361], ["O", "6g", 0.1554, 0.679, 0.6903]], "relaxed_in": "r²SCAN", "starting_structure": "a measured one from the Crystallography Open Database"}, "ground_state": {"method": "r²SCAN", "program": "dft", "energy_above_hull_meV_per_atom": 4, "magnetic_order": "none"}, "notes_on_the_results": {"notes": ["With no atom moved, it would take 18.16 eV in a run without spin, and perhaps far less with spin.", "Relaxing moves the nearest atoms: 4 O by between 0.82 Å inwards and 0.34 Å outwards. That counts only the distance from the site, and the whole move is up to 1.62 Å. The distances that shorten by 0.4 Å or more, to under 3.6 Å, are 1 Ca–O from 2.87 to 2.23 Å, 1 Ca–Ca from 4.19 to 3.55 Å, 2 O–O from 2.73 to 1.44 Å, 1 Ca–Ga from 3.89 to 3.49 Å, 1 Ca–O from 4.53 to 3.00 Å, 1 Ga–O from 2.76 to 2.36 Å and 6 more, which may include new bonds.", "The crystal's gap in r²SCAN is 4.76 eV, and the vacancy leaves 2.0 electrons in it, about 0.6 eV above the valence band, and 4.0 electrons in it, about 1.1 eV above the valence band. Further filled levels lie up to about 0.1 eV above the valence band.", "A learned potential (PET-OMat) gave DFT its first guess. It also pushed the atoms around this vacancy to look for other minima, and the lowest that it reached in that way led DFT to the form that counts. Such a search can miss a still lower one. Five further starting structures for DFT had a new bond or two between the vacancy's anions, or one anion moved into the empty site. Those gave no clearly lower form. Also relaxed: the same site from a starting structure with bonded anions, 0.88 eV higher (its largest move is O's 1.56 Å, its shortest new contact is O–O at 1.40 Å and its highest filled level lies about 1.8 eV above the valence band); the same site from a starting structure with an anion in the empty site, 0.92 eV higher (its largest move is O's 1.71 Å, its shortest new contact is O–O at 1.38 Å and its highest filled level lies about 2.0 eV above the valence band); the same site from the undistorted crystal, 1.53 eV higher (its largest move is O's 2.27 Å, its shortest new contact is O–O at 1.73 Å and its highest filled level lies about 1.0 eV above the valence band)."]}, "run_times": {"this_property": ["The learned potential PET-OMat, relaxations of a supercell with a vacancy (137 atoms, 1 defect position): 4.3 min on 16 vCPUs (AMD EPYC).", "r²SCAN relaxation in a fixed cell, 8 runs (2×2×2 k-mesh): from 91 s (138 atoms, 6 steps) to 5.2 min (137 atoms, 17 steps) on 16 vCPUs, summing to 24 min.", "r²SCAN single point, 16 runs (137 atoms): from 40 s (2×2×2 k-mesh) to 2.1 min (2×2×2 k-mesh, spin-polarised) on 16 vCPUs, summing to 25 min.", "r²SCAN single point, 2 runs (23 atoms): 15 s (48 k-points) and 19 s (72 k-points) on 4 vCPUs (AMD EPYC).", "Together these used 14 vCPU-hours.", "Its runs, timed or not, include those on the perfect crystal, but not any shared ones behind its element's energy."]}}